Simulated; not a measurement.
{"formula": "LaSnBr5", "space_group": "P2_1/m", "property": "electric field gradients and quadrupole couplings", "method": {"name": "r²SCAN+rVV10", "program": "dft", "known_error": "In our tests on 74 crystals, 83 quadrupole couplings of various elements lay typically 10% from the measured ones, and within 25% four times in five, though small ones can be far off."}, "notes": ["The gradients are for atoms at rest. Vzz is the tensor's principal value of largest size. A coupling is the size of eQVzz/h, for the isotope's tabulated quadrupole moment Q (Stone, IAEA, INDC(NDS)-0833, 2021). A site's number counts its element's sites in the structure's order.", "Spin–orbit coupling is left out, which can move the gradients at and beside Sn. In our tests it moved some heavy elements' by next to nothing, and Bi's in Bi₂Se₃ by over half.", "The remaining notes are on the crystal's structure and ground state.", "The gap of a halide in r²SCAN+rVV10 is typically 25 to 35% too narrow, by our tests."], "caution": "Some of these results are doubtful; see the notes after them.", "structure": {"cell": {"a": 7.781, "b": 4.407, "c": 13.533, "beta": 89.03}, "sites": [["La", "2e", 0.082, 0.25, 0.1542], ["Sn", "2e", 0.5848, 0.25, 0.6347], ["Br", "2e", 0.1421, 0.25, 0.7779], ["Br", "2e", 0.1423, 0.25, 0.3775], ["Br", "2e", 0.4485, 0.25, 0.1771], ["Br", "2e", 0.6547, 0.25, 0.4289], ["Br", "2e", 0.806, 0.25, 0.9886]], "relaxed_in": "r²SCAN+rVV10", "starting_structure": "a calculated one from the Alexandria database"}, "values": {"sites": {"La": {"Vzz_1e21_V_per_m2": -6.08, "asymmetry": 0.19, "isotope": "139La", "quadrupole_coupling_size_MHz": 30.3, "highest_NQR_line_MHz": 6.46}, "Sn": {"Vzz_1e21_V_per_m2": -5.43, "asymmetry": 0.55}, "Br1": {"Vzz_1e21_V_per_m2": -11.3, "asymmetry": 0.24, "Vzz_axis": "at 87° to its shortest bond (to La)", "isotope": "79Br", "quadrupole_coupling_size_MHz": 84.6, "highest_NQR_line_MHz": 42.7}, "Br2": {"Vzz_1e21_V_per_m2": -7.11, "asymmetry": 0.83, "Vzz_axis": "at 42° to its shortest bond (to La)", "isotope": "79Br", "quadrupole_coupling_size_MHz": 53.1, "highest_NQR_line_MHz": 29.5}, "Br3": {"Vzz_1e21_V_per_m2": -4.78, "asymmetry": 0.29, "Vzz_axis": "at 79° to its shortest bond (to La)", "isotope": "79Br", "quadrupole_coupling_size_MHz": 35.7, "highest_NQR_line_MHz": 18.1}, "Br4": {"Vzz_1e21_V_per_m2": 8.46, "asymmetry": 0.84, "Vzz_axis": "at 16° to its shortest bond (to Sn)", "isotope": "79Br", "quadrupole_coupling_size_MHz": 63.1, "highest_NQR_line_MHz": 35.1}, "Br5": {"Vzz_1e21_V_per_m2": -7.34, "asymmetry": 0.61, "Vzz_axis": "at 71° to its shortest bond (to La)", "isotope": "79Br", "quadrupole_coupling_size_MHz": 54.8, "highest_NQR_line_MHz": 29.0}}}, "ground_state": {"method": "r²SCAN+rVV10", "program": "dft", "energy_above_hull_meV_per_atom": 72, "magnetic_order": "none"}, "notes_on_the_results": {"notes": ["By Löwdin's projections, Br1's p orbital along the axis of Vzz holds 1.87 electrons, and the two across it 1.75 each on average; Br4's p orbital along the axis of Vzz holds 1.70 electrons, and the two across it 1.80 each on average; Br5's p orbital along the axis of Vzz holds 1.82 electrons, and the two across it 1.76 each on average. These counts move charge from anions to cations, so they compare only between sites with like neighbours, and to about 0.03 electron. In our tests an imbalance of under 0.2 electron followed the gradient poorly.", "Where the asymmetry is near 1, Vzz's sign and axis say little."]}, "run_times": {"this_property": ["r²SCAN+rVV10 single point with electric field gradients (14 atoms, 100 k-points): 7 s on 16 vCPUs (AMD EPYC).", "r²SCAN+rVV10 single point (14 atoms, 100 k-points): 17 s on 16 vCPUs (Intel Xeon).", "Together these used 6.4 vCPU-minutes."]}}